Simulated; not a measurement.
{"formula": "Gd3RhAu2In3", "space_group": "P-62m", "property": "magnetic ground state among collinear orders", "method": {"name": "r²SCAN", "program": "dft", "known_error": "On compounds whose moments are Gd's in our tests, it told rightly whether a magnet has a net moment or is an antiferromagnet in 74 of 88, and gave a net moment to 14 of the 68 antiferromagnets. Its competing phases and elements may have used any of our builds. Put on one zero, their energies agreed within 0.13 meV per atom in nine of ten, but about one magnetic run in fifty ended in another state."}, "notes": ["The moments are spins alone, and a site's is that within a sphere whose radius is about 0.4 of its atom's shortest bond.", "The values with spin–orbit coupling rest on a further run, with no atom moved and the spins started along c. All the others leave it out.", "r²SCAN can choose the wrong magnetic order in a metal."], "caution": "Some of these results are doubtful; see the notes after them.", "structure": {"cell": {"a": 7.714, "c": 3.961}, "sites": [["Gd", "3f", 0.4026, 0, 0], ["Rh", "1a", 0, 0, 0], ["Au", "2d", "1/3", "2/3", 0.5], ["In", "3g", 0.7503, 0, 0.5]], "relaxed_in": "r²SCAN", "starting_structure": "a calculated one from the Open Quantum Materials Database"}, "values": {"magnetic_order": "antiferromagnetic", "kind_of_order_is_decided_in_this_method": true, "net_moment_μB_per_formula_unit": 0.0, "site_moments_μB": {"Gd": [7.15, -7.15, 7.12, -7.12], "Rh": [0.13, -0.13]}, "with_spin_orbit": {"sizes_of_spin_moments_μB": {"Gd": 7.11}}, "without_it_on_the_same_k_points": {"sizes_of_spin_moments_μB": {"Gd": 7.14}}, "list_of_orders": [{"order": "the ground state's order (spins opposed in all of the Gd–Gd pairs at 3.99 Å, 2/3 at 4.06 Å and none at 5.36 Å)", "energy_meV_per_magnetic_atom": -11.5}, {"order": "parallel spins", "energy_meV_per_magnetic_atom": 0}, {"order": "spins opposed in all of the Gd–Gd pairs at 3.99 Å, 2/3 at 4.06 Å and 2/3 at 5.36 Å", "energy_meV_per_magnetic_atom": 3.6}, {"order": "spins opposed in none of the Gd–Gd pairs at 3.99 Å, 1/3 at 4.06 Å and 2/3 at 5.36 Å", "energy_meV_per_magnetic_atom": 8.9}]}, "ground_state": {"method": "r²SCAN", "program": "dft", "energy_above_hull_meV_per_atom": 0}, "notes_on_the_results": {"notes": ["By their coarse meshes of k-points, the list's energies can be several meV off.", "Spins are opposed in all of the Gd–Gd pairs at 3.96 Å and in 2/3 at 4.07 Å.", "This is the lowest state found from seven collinear starts. The list's distances and energies, per Gd, are from rougher runs with fewer k-points, on the structure relaxed from parallel spins. With the two compared states relaxed and with the full k-points, this state lies 7.1 meV per Gd below parallel spins. The list leaves out further states, from +13.9 up.", "By our own fit to the orders' energies, the couplings compete. So a non-collinear order, which this search leaves out, may be lower."]}}